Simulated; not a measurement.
{"material": "amorphous La₀.₈Al₀.₂O₁.₂₉N₀.₁₄ on GaN", "family": "amorphous insulators on GaN and silicon carbide", "design": {"channel": "GaN", "host": "La", "guest": "Al", "share": 0.2, "nitrogen": 0.1}, "what": "one periodic stack of amorphous La₀.₈Al₀.₂O₁.₂₉N₀.₁₄ and GaN(0001), with two interfaces", "formula": "Al8Ga120La33H18N127O60", "method": "Quenched from the melt with the learned potential PET-MAD, and partly relaxed in r²SCAN with the channel's inner planes held. The barriers use this stack's line-up, HSE06 edges for the channel, and dielectric-dependent PBE0 edges for the vibrating glass. The channel is two mirrored halves, whose backs are capped with hydrogen and face each other across a gap.", "check_against_measurements": {"summary": "Barriers for holes were compared with 18 photoemission values from three groups, mostly of simple oxides on GaN. A change of insulator within one group's values was 0.63 eV off, against 1.03 eV for predicting no change, but among the metal oxides alone it was hardly better than predicting no change. Barriers for electrons failed the same check (1.6 eV off, no better than no change), and oxynitrides, the interface's own dipole and the other properties are unchecked.", "properties": {"barrier for holes": {"bar": "missed, with an error in a change of 0.63 eV, where 0.5 was allowed and predicting no change gives 1.03", "least_change_taken_as_resolved": "0.65 eV"}}, "failed": {"barrier for electrons": "an error in a change of 1.63 eV, against a bar of 0.50 and 1.60 for predicting no change"}}, "known_limit": "Against 12 measured cases on GaN and SiC, ten of this method's conduction edges were within about 0.8 eV, as often high as low. MgO's was about 3 eV too low, and that of an oxide of Al and Ti 1.5 eV too high. So a change in the barrier for electrons between insulators was no better than predicting none.", "caveats": ["By our own rule, a cell is partly crystallised if its cations' strongest Bragg peak is over half a perfect crystal's. Glassy ones have 0.15 to 0.4 of it, and some lie between.", "The hybrid's gaps of these glasses can miss those of real films by about 2 eV either way. Silica's is 9.9 eV against a measured 8.9 (Afanas'ev and Stesmans, 2000), and MgO's barriers on GaN are 2.3 eV for holes and 0.1 for electrons, against a measured 1.2 and 2.8 (Supardan and colleagues, 2019)."], "against_photoemission": "This very pair wasn't compared. In the check's La₂O₃ on GaN, the barrier for holes is 0.97 eV below one group's measured value. Nitrogen moves the valence edge, and this design may miss by another amount.", "quench_ps": 13.8, "partly_crystallised": false, "strongest_bragg_peak_of_the_cations": 0.248, "barriers_ev": {"electrons": 1.045, "holes": -0.031}, "r2scan_gap_at_one_k_point_ev": 1.995, "largest_force_left_ev_angstrom": 0.256, "structure_from_learned_potential": {"lattice_angstrom": [[9.567, 5.524, 0.0], [-9.567, 5.524, 0.0], [0.0, 0.0, 47.245]], "sites_fractional": [["Ga", 0.0088, 0.5009, 0.5949], ["Ga", 0.165, 0.8334, 0.5942], ["Ga", 0.0055, 0.9986, 0.5936], ["Ga", 0.162, 0.3242, 0.5941], ["Ga", 0.3367, 0.6676, 0.592], ["Ga", 0.3434, 0.171, 0.5956], ["Ga", 0.5042, 0.508, 0.5964], ["Ga", 0.6722, 0.8392, 0.595], ["Ga", 0.4954, 0.9942, 0.5933], ["Ga", 0.669, 0.338, 0.5855], ["Ga", 0.8368, 0.6667, 0.5952], ["Ga", 0.8287, 0.1765, 0.5925], ["N", 0.1696, 0.6695, 0.58], ["N", 0.3329, 0.0, 0.5805], ["N", 0.174, 0.1654, 0.5805], ["N", 0.3323, 0.496, 0.5817], ["N", 0.5056, 0.8347, 0.5799], ["N", 0.5033, 0.3423, 0.5805], ["N", 0.6694, 0.671, 0.5808], ["N", 0.8377, 0.0082, 0.5818], ["N", 0.6574, 0.1642, 0.5789], ["N", 0.8408, 0.5008, 0.5801], ["N", 0.0004, 0.8312, 0.5799], ["N", 0.0012, 0.3339, 0.5796], ["Ga", 0.1669, 0.6674, 0.5388], ["Ga", 0.3327, 0.9999, 0.5392], ["Ga", 0.1676, 0.1664, 0.5392], ["Ga", 0.3333, 0.4989, 0.5395], ["Ga", 0.5013, 0.8335, 0.5386], ["Ga", 0.4977, 0.3345, 0.5383], ["Ga", 0.6668, 0.6671, 0.5396], ["Ga", 0.834, 0.0005, 0.5395], ["Ga", 0.6653, 0.1645, 0.5374], ["Ga", 0.8369, 0.5028, 0.5382], ["Ga", 0.0003, 0.8331, 0.5389], ["Ga", 0.0008, 0.334, 0.5387], ["N", 0.0, 0.5, 0.5254], ["N", 0.1667, 0.8333, 0.5254], ["N", 0.0, 0.0, 0.5254], ["N", 0.1667, 0.3333, 0.5254], ["N", 0.3333, 0.6667, 0.5254], ["N", 0.3333, 0.1667, 0.5254], ["N", 0.5, 0.5, 0.5254], ["N", 0.6667, 0.8333, 0.5254], ["N", 0.5, 0.0, 0.5254], ["N", 0.6667, 0.3333, 0.5254], ["N", 0.8333, 0.6667, 0.5254], ["N", 0.8333, 0.1667, 0.5254], ["Ga", 0.0, 0.5, 0.4839], ["Ga", 0.1667, 0.8333, 0.4839], ["Ga", 0.0, 0.0, 0.4839], ["Ga", 0.1667, 0.3333, 0.4839], ["Ga", 0.3333, 0.6667, 0.4839], ["Ga", 0.3333, 0.1667, 0.4839], ["Ga", 0.5, 0.5, 0.4839], ["Ga", 0.6667, 0.8333, 0.4839], ["Ga", 0.5, 0.0, 0.4839], ["Ga", 0.6667, 0.3333, 0.4839], ["Ga", 0.8333, 0.6667, 0.4839], ["Ga", 0.8333, 0.1667, 0.4839], ["N", 0.1667, 0.6667, 0.4704], ["N", 0.3333, 1.0, 0.4704], ["N", 0.1667, 0.1667, 0.4704], ["N", 0.3333, 0.5, 0.4704], ["N", 0.5, 0.8333, 0.4704], ["N", 0.5, 0.3333, 0.4704], ["N", 0.6667, 0.6667, 0.4704], ["N", 0.8333, 1.0, 0.4704], ["N", 0.6667, 0.1667, 0.4704], ["N", 0.8333, 0.5, 0.4704], ["N", 0.0, 0.8333, 0.4704], ["N", 1.0, 0.3333, 0.4704], ["Ga", 0.1667, 0.6667, 0.429], ["Ga", 0.3333, 1.0, 0.429], ["Ga", 0.1667, 0.1667, 0.429], ["Ga", 0.3333, 0.5, 0.429], ["Ga", 0.5, 0.8333, 0.429], ["Ga", 0.5, 0.3333, 0.429], ["Ga", 0.6667, 0.6667, 0.429], ["Ga", 0.8333, 1.0, 0.429], ["Ga", 0.6667, 0.1667, 0.429], ["Ga", 0.8333, 0.5, 0.429], ["Ga", 0.0, 0.8333, 0.429], ["Ga", 1.0, 0.3333, 0.429], ["N", 0.0, 0.5, 0.4154], ["N", 0.1667, 0.8333, 0.4154], ["N", 0.0, 0.0, 0.4154], ["N", 0.1667, 0.3333, 0.4154], ["N", 0.3333, 0.6667, 0.4154], ["N", 0.3333, 0.1667, 0.4154], ["N", 0.5, 0.5, 0.4154], ["N", 0.6667, 0.8333, 0.4154], ["N", 0.5, 0.0, 0.4154], ["N", 0.6667, 0.3333, 0.4154], ["N", 0.8333, 0.6667, 0.4154], ["N", 0.8333, 0.1667, 0.4154], ["Ga", 0.0, 0.5, 0.374], ["Ga", 0.1667, 0.8333, 0.374], ["Ga", 0.0, 0.0, 0.374], ["Ga", 0.1667, 0.3333, 0.374], ["Ga", 0.3333, 0.6667, 0.374], ["Ga", 0.3333, 0.1667, 0.374], ["Ga", 0.5, 0.5, 0.374], ["Ga", 0.6667, 0.8333, 0.374], ["Ga", 0.5, 0.0, 0.374], ["Ga", 0.6667, 0.3333, 0.374], ["Ga", 0.8333, 0.6667, 0.374], ["Ga", 0.8333, 0.1667, 0.374], ["N", 0.1667, 0.6667, 0.3604], ["N", 0.3333, 1.0, 0.3604], ["N", 0.1667, 0.1667, 0.3604], ["N", 0.3333, 0.5, 0.3604], ["N", 0.5, 0.8333, 0.3604], ["N", 0.5, 0.3333, 0.3604], ["N", 0.6667, 0.6667, 0.3604], ["N", 0.8333, 1.0, 0.3604], ["N", 0.6667, 0.1667, 0.3604], ["N", 0.8333, 0.5, 0.3604], ["N", 0.0, 0.8333, 0.3604], ["N", 1.0, 0.3333, 0.3604], ["H", 0.3333, 1.0, 0.3388], ["H", 0.1667, 0.1667, 0.3388], ["H", 0.3333, 0.5, 0.3388], ["H", 0.5, 0.8333, 0.3388], ["H", 0.6667, 0.6667, 0.3388], ["H", 0.6667, 0.1667, 0.3388], ["H", 0.8333, 0.5, 0.3388], ["H", 0.0, 0.8333, 0.3388], ["H", 1.0, 0.3333, 0.3388], ["Ga", 0.0013, 0.497, 0.9991], ["Ga", 0.166, 0.828, 0.0004], ["Ga", 0.0027, 0.9985, 0.9997], ["Ga", 0.1672, 0.3295, 0.9992], ["Ga", 0.3346, 0.6619, 0.0011], ["Ga", 0.3335, 0.1634, 0.0012], ["Ga", 0.5046, 0.505, 0.0032], ["Ga", 0.6707, 0.8336, 0.0037], ["Ga", 0.4986, 0.9939, 0.9996], ["Ga", 0.676, 0.3278, 0.0009], ["Ga", 0.8306, 0.6603, 0.9963], ["Ga", 0.839, 0.161, 0.9974], ["N", 0.1679, 0.6625, 0.0131], ["N", 0.3333, 0.9954, 0.0137], ["N", 0.1685, 0.1643, 0.0143], ["N", 0.3337, 0.4972, 0.0142], ["N", 0.4987, 0.8287, 0.0142], ["N", 0.5063, 0.334, 0.0121], ["N", 0.6717, 0.6663, 0.015], ["N", 0.8392, 0.0007, 0.0142], ["N", 0.6686, 0.1572, 0.0129], ["N", 0.836, 0.4993, 0.0133], ["N", 0.9985, 0.8281, 0.0119], ["N", 0.0001, 0.3305, 0.0132], ["Ga", 0.1662, 0.6656, 0.0549], ["Ga", 0.3334, 0.9991, 0.055], ["Ga", 0.1665, 0.1665, 0.0551], ["Ga", 0.3324, 0.4992, 0.0555], ["Ga", 0.4994, 0.8329, 0.0555], ["Ga", 0.5011, 0.3331, 0.0549], ["Ga", 0.6685, 0.6668, 0.0557], ["Ga", 0.8352, 0.0017, 0.0552], ["Ga", 0.6675, 0.1648, 0.0546], ["Ga", 0.8342, 0.501, 0.0545], ["Ga", 0.999, 0.8324, 0.0541], ["Ga", 0.9996, 0.3328, 0.0544], ["N", 0.0, 0.5, 0.0685], ["N", 0.1667, 0.8333, 0.0685], ["N", 0.0, 0.0, 0.0685], ["N", 0.1667, 0.3333, 0.0685], ["N", 0.3333, 0.6667, 0.0685], ["N", 0.3333, 0.1667, 0.0685], ["N", 0.5, 0.5, 0.0685], ["N", 0.6667, 0.8333, 0.0685], ["N", 0.5, 0.0, 0.0685], ["N", 0.6667, 0.3333, 0.0685], ["N", 0.8333, 0.6667, 0.0685], ["N", 0.8333, 0.1667, 0.0685], ["Ga", 0.0, 0.5, 0.1099], ["Ga", 0.1667, 0.8333, 0.1099], ["Ga", 0.0, 0.0, 0.1099], ["Ga", 0.1667, 0.3333, 0.1099], ["Ga", 0.3333, 0.6667, 0.1099], ["Ga", 0.3333, 0.1667, 0.1099], ["Ga", 0.5, 0.5, 0.1099], ["Ga", 0.6667, 0.8333, 0.1099], ["Ga", 0.5, 0.0, 0.1099], ["Ga", 0.6667, 0.3333, 0.1099], ["Ga", 0.8333, 0.6667, 0.1099], ["Ga", 0.8333, 0.1667, 0.1099], ["N", 0.1667, 0.6667, 0.1235], ["N", 0.3333, 1.0, 0.1235], ["N", 0.1667, 0.1667, 0.1235], ["N", 0.3333, 0.5, 0.1235], ["N", 0.5, 0.8333, 0.1235], ["N", 0.5, 0.3333, 0.1235], ["N", 0.6667, 0.6667, 0.1235], ["N", 0.8333, 1.0, 0.1235], ["N", 0.6667, 0.1667, 0.1235], ["N", 0.8333, 0.5, 0.1235], ["N", 0.0, 0.8333, 0.1235], ["N", 1.0, 0.3333, 0.1235], ["Ga", 0.1667, 0.6667, 0.1649], ["Ga", 0.3333, 1.0, 0.1649], ["Ga", 0.1667, 0.1667, 0.1649], ["Ga", 0.3333, 0.5, 0.1649], ["Ga", 0.5, 0.8333, 0.1649], ["Ga", 0.5, 0.3333, 0.1649], ["Ga", 0.6667, 0.6667, 0.1649], ["Ga", 0.8333, 1.0, 0.1649], ["Ga", 0.6667, 0.1667, 0.1649], ["Ga", 0.8333, 0.5, 0.1649], ["Ga", 0.0, 0.8333, 0.1649], ["Ga", 1.0, 0.3333, 0.1649], ["N", 0.0, 0.5, 0.1785], ["N", 0.1667, 0.8333, 0.1785], ["N", 0.0, 0.0, 0.1785], ["N", 0.1667, 0.3333, 0.1785], ["N", 0.3333, 0.6667, 0.1785], ["N", 0.3333, 0.1667, 0.1785], ["N", 0.5, 0.5, 0.1785], ["N", 0.6667, 0.8333, 0.1785], ["N", 0.5, 0.0, 0.1785], ["N", 0.6667, 0.3333, 0.1785], ["N", 0.8333, 0.6667, 0.1785], ["N", 0.8333, 0.1667, 0.1785], ["Ga", 0.0, 0.5, 0.2199], ["Ga", 0.1667, 0.8333, 0.2199], ["Ga", 0.0, 0.0, 0.2199], ["Ga", 0.1667, 0.3333, 0.2199], ["Ga", 0.3333, 0.6667, 0.2199], ["Ga", 0.3333, 0.1667, 0.2199], ["Ga", 0.5, 0.5, 0.2199], ["Ga", 0.6667, 0.8333, 0.2199], ["Ga", 0.5, 0.0, 0.2199], ["Ga", 0.6667, 0.3333, 0.2199], ["Ga", 0.8333, 0.6667, 0.2199], ["Ga", 0.8333, 0.1667, 0.2199], ["N", 0.1667, 0.6667, 0.2334], ["N", 0.3333, 1.0, 0.2334], ["N", 0.1667, 0.1667, 0.2334], ["N", 0.3333, 0.5, 0.2334], ["N", 0.5, 0.8333, 0.2334], ["N", 0.5, 0.3333, 0.2334], ["N", 0.6667, 0.6667, 0.2334], ["N", 0.8333, 1.0, 0.2334], ["N", 0.6667, 0.1667, 0.2334], ["N", 0.8333, 0.5, 0.2334], ["N", 0.0, 0.8333, 0.2334], ["N", 1.0, 0.3333, 0.2334], ["H", 0.3333, 1.0, 0.255], ["H", 0.1667, 0.1667, 0.255], ["H", 0.3333, 0.5, 0.255], ["H", 0.5, 0.8333, 0.255], ["H", 0.6667, 0.6667, 0.255], ["H", 0.6667, 0.1667, 0.255], ["H", 0.8333, 0.5, 0.255], ["H", 0.0, 0.8333, 0.255], ["H", 1.0, 0.3333, 0.255], ["O", 0.0232, 0.0249, 0.9604], ["La", 0.9466, 0.262, 0.8748], ["La", 0.647, 0.9547, 0.8409], ["O", 0.1796, 0.8357, 0.6343], ["O", 0.7146, 0.0836, 0.8865], ["O", 0.4757, 0.9516, 0.9607], ["La", 0.1352, 0.9028, 0.7958], ["O", 0.5019, 0.5375, 0.9624], ["La", 0.5837, 0.5786, 0.8748], ["O", 0.4789, 0.9662, 0.6332], ["O", 0.522, 0.5398, 0.6359], ["O", 0.9429, 0.7453, 0.8263], ["N", 0.8288, 0.4028, 0.7844], ["La", 0.7689, 0.3984, 0.735], ["O", 0.9029, 0.0906, 0.8398], ["O", 0.932, 0.634, 0.7188], ["O", 0.4041, 0.1828, 0.9015], ["La", 0.5596, 0.8173, 0.682], ["N", 0.628, 0.874, 0.73], ["O", 0.0854, 0.5193, 0.8682], ["O", 0.3269, 0.6507, 0.958], ["O", 0.3841, 0.1584, 0.7867], ["O", 0.9792, 0.489, 0.9599], ["La", 0.6016, 0.1749, 0.6592], ["Al", 0.6687, 0.6929, 0.9475], ["O", 0.8719, 0.2002, 0.7382], ["O", 0.4499, 0.4946, 0.7885], ["N", 0.7959, 0.6414, 0.9568], ["O", 0.3661, 0.4665, 0.9124], ["O", 0.6292, 0.4457, 0.8395], ["La", 0.1784, 0.711, 0.7232], ["O", 0.3499, 0.1594, 0.9626], ["La", 0.8986, 0.228, 0.7908], ["Al", 0.0316, 0.1796, 0.9454], ["La", 0.2681, 0.2503, 0.8781], ["O", 0.6442, 0.7437, 0.9131], ["O", 0.1856, 0.2048, 0.7572], ["La", 0.9089, 0.1032, 0.6525], ["O", 0.3248, 0.7879, 0.6814], ["Al", 0.3228, 0.8054, 0.9477], ["La", 0.9101, 0.8295, 0.7232], ["O", 0.4186, 0.7663, 0.855], ["O", 0.7225, 0.3901, 0.6813], ["O", 0.3936, 0.1874, 0.6332], ["La", 0.496, 0.9081, 0.7676], ["O", 0.0609, 0.1559, 0.9076], ["La", 0.3308, 0.6163, 0.8124], ["La", 0.2974, 0.9144, 0.8619], ["La", 0.5296, 0.3501, 0.9414], ["O", 0.6832, 0.4804, 0.9026], ["O", 0.6826, 0.6903, 0.6833], ["La", 0.9587, 0.9165, 0.8606], ["O", 0.015, 0.9934, 0.6324], ["O", 0.0594, 0.8381, 0.8957], ["O", 0.5889, 0.1227, 0.7357], ["Al", 0.7102, 0.0688, 0.7232], ["O", 0.6921, 0.8426, 0.6352], ["O", 0.0642, 0.1413, 0.6897], ["N", 0.1895, 0.0619, 0.8414], ["O", 0.1347, 0.9167, 0.708], ["La", 0.6584, 0.9674, 0.9299], ["O", 0.9088, 0.8148, 0.7699], ["O", 0.3402, 0.4539, 0.8523], ["O", 0.0795, 0.4816, 0.6978], ["O", 0.1316, 0.2932, 0.6327], ["O", 0.6906, 0.3039, 0.9613], ["La", 0.272, 0.2793, 0.8024], ["N", 0.8592, 0.1657, 0.9559], ["La", 0.4881, 0.5951, 0.7441], ["O", 0.2123, 0.7652, 0.8175], ["O", 0.4123, 0.1798, 0.6898], ["La", 0.1974, 0.0415, 0.6632], ["Al", 0.6947, 0.6867, 0.6453], ["O", 0.1749, 0.8126, 0.9603], ["La", 0.7188, 0.6732, 0.8042], ["N", 0.8273, 0.6513, 0.634], ["Al", 0.3303, 0.4912, 0.9483], ["La", 0.2922, 0.6111, 0.8889], ["La", 0.973, 0.5414, 0.8257], ["La", 0.1102, 0.3039, 0.7228], ["O", 0.5763, 0.4332, 0.7318], ["O", 0.3562, 0.483, 0.7021], ["O", 0.2744, 0.8966, 0.7564], ["La", 0.9328, 0.579, 0.6651], ["O", 0.3217, 0.6536, 0.7561], ["O", 0.814, 0.3136, 0.8437], ["O", 0.1166, 0.4029, 0.806], ["O", 0.6616, 0.0794, 0.799], ["La", 0.9252, 0.611, 0.923], ["Al", 0.8509, 0.3228, 0.9473], ["La", 0.6466, 0.2694, 0.8793], ["O", 0.852, 0.357, 0.9107], ["O", 0.7095, 0.0653, 0.6851], ["La", 0.2161, 0.4884, 0.659], ["O", 0.7183, 0.7722, 0.847], ["N", 0.1812, 0.3351, 0.9598], ["La", 0.3516, 0.1219, 0.737], ["O", 0.6782, 0.8353, 0.9652], ["O", 0.327, 0.822, 0.9108], ["O", 0.344, 0.6847, 0.6311], ["O", 0.5676, 0.7789, 0.7986], ["Al", 0.3221, 0.82, 0.6449], ["La", 0.6046, 0.2601, 0.8085], ["La", 0.1834, 0.9989, 0.9331], ["O", 0.7919, 0.1997, 0.6299], ["O", 0.5065, 0.0818, 0.8478], ["O", 0.038, 0.5067, 0.6332], ["La", 0.5192, 0.4211, 0.6823]]}, "structure_after_r2scan": {"lattice_angstrom": [[9.567, 5.524, 0.0], [-9.567, 5.524, 0.0], [0.0, 0.0, 47.245]], "sites_fractional": [["Ga", 0.0056, 0.5013, 0.595], ["Ga", 0.1626, 0.8349, 0.5941], ["Ga", 0.001, 0.9993, 0.5939], ["Ga", 0.1601, 0.3243, 0.5937], ["Ga", 0.3339, 0.6673, 0.5935], ["Ga", 0.3422, 0.1712, 0.5953], ["Ga", 0.5028, 0.509, 0.596], ["Ga", 0.6696, 0.8401, 0.5945], ["Ga", 0.4935, 0.9952, 0.5939], ["Ga", 0.6678, 0.3378, 0.587], ["Ga", 0.8349, 0.6664, 0.5943], ["Ga", 0.8252, 0.1772, 0.5931], ["N", 0.168, 0.67, 0.5803], ["N", 0.3315, 0.0004, 0.5802], ["N", 0.1716, 0.1644, 0.5804], ["N", 0.3305, 0.4974, 0.5817], ["N", 0.5016, 0.8339, 0.5803], ["N", 0.5026, 0.343, 0.5805], ["N", 0.6676, 0.6721, 0.5802], ["N", 0.835, 0.0095, 0.5815], ["N", 0.655, 0.1642, 0.5788], ["N", 0.8387, 0.5002, 0.5797], ["N", 0.9985, 0.8331, 0.5797], ["N", 0.9983, 0.334, 0.5797], ["Ga", 0.1668, 0.6674, 0.5393], ["Ga", 0.3327, 0.9999, 0.5393], ["Ga", 0.1674, 0.166, 0.5394], ["Ga", 0.3331, 0.4996, 0.5397], ["Ga", 0.5006, 0.8332, 0.5391], ["Ga", 0.4983, 0.3347, 0.5386], ["Ga", 0.6666, 0.6674, 0.5394], ["Ga", 0.8337, 0.001, 0.5396], ["Ga", 0.6649, 0.1647, 0.5377], ["Ga", 0.8362, 0.502, 0.5383], ["Ga", 0.0002, 0.8334, 0.539], ["Ga", 0.0001, 0.3339, 0.5389], ["N", 0.0, 0.5, 0.5254], ["N", 0.1667, 0.8333, 0.5254], ["N", 0.0, 0.0, 0.5254], ["N", 0.1667, 0.3333, 0.5254], ["N", 0.3333, 0.6667, 0.5254], ["N", 0.3333, 0.1667, 0.5254], ["N", 0.5, 0.5, 0.5254], ["N", 0.6667, 0.8333, 0.5254], ["N", 0.5, 0.0, 0.5254], ["N", 0.6667, 0.3333, 0.5254], ["N", 0.8333, 0.6667, 0.5254], ["N", 0.8333, 0.1667, 0.5254], ["Ga", 0.0, 0.5, 0.4839], ["Ga", 0.1667, 0.8333, 0.4839], ["Ga", 0.0, 0.0, 0.4839], ["Ga", 0.1667, 0.3333, 0.4839], ["Ga", 0.3333, 0.6667, 0.4839], ["Ga", 0.3333, 0.1667, 0.4839], ["Ga", 0.5, 0.5, 0.4839], ["Ga", 0.6667, 0.8333, 0.4839], ["Ga", 0.5, 0.0, 0.4839], ["Ga", 0.6667, 0.3333, 0.4839], ["Ga", 0.8333, 0.6667, 0.4839], ["Ga", 0.8333, 0.1667, 0.4839], ["N", 0.1667, 0.6667, 0.4704], ["N", 0.3333, 1.0, 0.4704], ["N", 0.1667, 0.1667, 0.4704], ["N", 0.3333, 0.5, 0.4704], ["N", 0.5, 0.8333, 0.4704], ["N", 0.5, 0.3333, 0.4704], ["N", 0.6667, 0.6667, 0.4704], ["N", 0.8333, 1.0, 0.4704], ["N", 0.6667, 0.1667, 0.4704], ["N", 0.8333, 0.5, 0.4704], ["N", 0.0, 0.8333, 0.4704], ["N", 1.0, 0.3333, 0.4704], ["Ga", 0.1667, 0.6667, 0.429], ["Ga", 0.3333, 1.0, 0.429], ["Ga", 0.1667, 0.1667, 0.429], ["Ga", 0.3333, 0.5, 0.429], ["Ga", 0.5, 0.8333, 0.429], ["Ga", 0.5, 0.3333, 0.429], ["Ga", 0.6667, 0.6667, 0.429], ["Ga", 0.8333, 1.0, 0.429], ["Ga", 0.6667, 0.1667, 0.429], ["Ga", 0.8333, 0.5, 0.429], ["Ga", 0.0, 0.8333, 0.429], ["Ga", 1.0, 0.3333, 0.429], ["N", 0.0, 0.5, 0.4154], ["N", 0.1667, 0.8333, 0.4154], ["N", 0.0, 0.0, 0.4154], ["N", 0.1667, 0.3333, 0.4154], ["N", 0.3333, 0.6667, 0.4154], ["N", 0.3333, 0.1667, 0.4154], ["N", 0.5, 0.5, 0.4154], ["N", 0.6667, 0.8333, 0.4154], ["N", 0.5, 0.0, 0.4154], ["N", 0.6667, 0.3333, 0.4154], ["N", 0.8333, 0.6667, 0.4154], ["N", 0.8333, 0.1667, 0.4154], ["Ga", 0.0, 0.5, 0.374], ["Ga", 0.1667, 0.8333, 0.374], ["Ga", 0.0, 0.0, 0.374], ["Ga", 0.1667, 0.3333, 0.374], ["Ga", 0.3333, 0.6667, 0.374], ["Ga", 0.3333, 0.1667, 0.374], ["Ga", 0.5, 0.5, 0.374], ["Ga", 0.6667, 0.8333, 0.374], ["Ga", 0.5, 0.0, 0.374], ["Ga", 0.6667, 0.3333, 0.374], ["Ga", 0.8333, 0.6667, 0.374], ["Ga", 0.8333, 0.1667, 0.374], ["N", 0.1667, 0.6667, 0.3604], ["N", 0.3333, 1.0, 0.3604], ["N", 0.1667, 0.1667, 0.3604], ["N", 0.3333, 0.5, 0.3604], ["N", 0.5, 0.8333, 0.3604], ["N", 0.5, 0.3333, 0.3604], ["N", 0.6667, 0.6667, 0.3604], ["N", 0.8333, 1.0, 0.3604], ["N", 0.6667, 0.1667, 0.3604], ["N", 0.8333, 0.5, 0.3604], ["N", 0.0, 0.8333, 0.3604], ["N", 1.0, 0.3333, 0.3604], ["H", 0.3333, 1.0, 0.3388], ["H", 0.1667, 0.1667, 0.3388], ["H", 0.3333, 0.5, 0.3388], ["H", 0.5, 0.8333, 0.3388], ["H", 0.6667, 0.6667, 0.3388], ["H", 0.6667, 0.1667, 0.3388], ["H", 0.8333, 0.5, 0.3388], ["H", 0.0, 0.8333, 0.3388], ["H", 1.0, 0.3333, 0.3388], ["Ga", 0.9992, 0.4978, 0.9987], ["Ga", 0.164, 0.8295, 0.001], ["Ga", 0.9999, 1.0, 0.9996], ["Ga", 0.1667, 0.3301, 0.9987], ["Ga", 0.3323, 0.6636, 0.0014], ["Ga", 0.3287, 0.1595, 0.0017], ["Ga", 0.5028, 0.5069, 0.0028], ["Ga", 0.6679, 0.8337, 0.0039], ["Ga", 0.4961, 0.9938, 0.9991], ["Ga", 0.6733, 0.3295, 0.9999], ["Ga", 0.8299, 0.6628, 0.9976], ["Ga", 0.8375, 0.1629, 0.9972], ["N", 0.1651, 0.6627, 0.0134], ["N", 0.3328, 0.9949, 0.0143], ["N", 0.1661, 0.1649, 0.0144], ["N", 0.3322, 0.4984, 0.0141], ["N", 0.4969, 0.83, 0.0144], ["N", 0.503, 0.3341, 0.0115], ["N", 0.669, 0.6667, 0.0154], ["N", 0.8365, 0.0016, 0.0142], ["N", 0.6664, 0.1589, 0.0124], ["N", 0.834, 0.4989, 0.0134], ["N", 0.9979, 0.8314, 0.0126], ["N", 0.9999, 0.3318, 0.013], ["Ga", 0.1657, 0.6655, 0.0549], ["Ga", 0.3336, 0.9989, 0.0552], ["Ga", 0.166, 0.1666, 0.0551], ["Ga", 0.3321, 0.4993, 0.0553], ["Ga", 0.4991, 0.8332, 0.0554], ["Ga", 0.501, 0.3334, 0.0545], ["Ga", 0.6681, 0.6668, 0.0558], ["Ga", 0.835, 0.0019, 0.0551], ["Ga", 0.6672, 0.165, 0.0542], ["Ga", 0.8339, 0.5006, 0.0544], ["Ga", 0.999, 0.8331, 0.0543], ["Ga", 0.9997, 0.3331, 0.0541], ["N", 0.0, 0.5, 0.0685], ["N", 0.1667, 0.8333, 0.0685], ["N", 0.0, 0.0, 0.0685], ["N", 0.1667, 0.3333, 0.0685], ["N", 0.3333, 0.6667, 0.0685], ["N", 0.3333, 0.1667, 0.0685], ["N", 0.5, 0.5, 0.0685], ["N", 0.6667, 0.8333, 0.0685], ["N", 0.5, 0.0, 0.0685], ["N", 0.6667, 0.3333, 0.0685], ["N", 0.8333, 0.6667, 0.0685], ["N", 0.8333, 0.1667, 0.0685], ["Ga", 0.0, 0.5, 0.1099], ["Ga", 0.1667, 0.8333, 0.1099], ["Ga", 0.0, 0.0, 0.1099], ["Ga", 0.1667, 0.3333, 0.1099], ["Ga", 0.3333, 0.6667, 0.1099], ["Ga", 0.3333, 0.1667, 0.1099], ["Ga", 0.5, 0.5, 0.1099], ["Ga", 0.6667, 0.8333, 0.1099], ["Ga", 0.5, 0.0, 0.1099], ["Ga", 0.6667, 0.3333, 0.1099], ["Ga", 0.8333, 0.6667, 0.1099], ["Ga", 0.8333, 0.1667, 0.1099], ["N", 0.1667, 0.6667, 0.1235], ["N", 0.3333, 1.0, 0.1235], ["N", 0.1667, 0.1667, 0.1235], ["N", 0.3333, 0.5, 0.1235], ["N", 0.5, 0.8333, 0.1235], ["N", 0.5, 0.3333, 0.1235], ["N", 0.6667, 0.6667, 0.1235], ["N", 0.8333, 1.0, 0.1235], ["N", 0.6667, 0.1667, 0.1235], ["N", 0.8333, 0.5, 0.1235], ["N", 0.0, 0.8333, 0.1235], ["N", 1.0, 0.3333, 0.1235], ["Ga", 0.1667, 0.6667, 0.1649], ["Ga", 0.3333, 1.0, 0.1649], ["Ga", 0.1667, 0.1667, 0.1649], ["Ga", 0.3333, 0.5, 0.1649], ["Ga", 0.5, 0.8333, 0.1649], ["Ga", 0.5, 0.3333, 0.1649], ["Ga", 0.6667, 0.6667, 0.1649], ["Ga", 0.8333, 1.0, 0.1649], ["Ga", 0.6667, 0.1667, 0.1649], ["Ga", 0.8333, 0.5, 0.1649], ["Ga", 0.0, 0.8333, 0.1649], ["Ga", 1.0, 0.3333, 0.1649], ["N", 0.0, 0.5, 0.1785], ["N", 0.1667, 0.8333, 0.1785], ["N", 0.0, 0.0, 0.1785], ["N", 0.1667, 0.3333, 0.1785], ["N", 0.3333, 0.6667, 0.1785], ["N", 0.3333, 0.1667, 0.1785], ["N", 0.5, 0.5, 0.1785], ["N", 0.6667, 0.8333, 0.1785], ["N", 0.5, 0.0, 0.1785], ["N", 0.6667, 0.3333, 0.1785], ["N", 0.8333, 0.6667, 0.1785], ["N", 0.8333, 0.1667, 0.1785], ["Ga", 0.0, 0.5, 0.2199], ["Ga", 0.1667, 0.8333, 0.2199], ["Ga", 0.0, 0.0, 0.2199], ["Ga", 0.1667, 0.3333, 0.2199], ["Ga", 0.3333, 0.6667, 0.2199], ["Ga", 0.3333, 0.1667, 0.2199], ["Ga", 0.5, 0.5, 0.2199], ["Ga", 0.6667, 0.8333, 0.2199], ["Ga", 0.5, 0.0, 0.2199], ["Ga", 0.6667, 0.3333, 0.2199], ["Ga", 0.8333, 0.6667, 0.2199], ["Ga", 0.8333, 0.1667, 0.2199], ["N", 0.1667, 0.6667, 0.2334], ["N", 0.3333, 1.0, 0.2334], ["N", 0.1667, 0.1667, 0.2334], ["N", 0.3333, 0.5, 0.2334], ["N", 0.5, 0.8333, 0.2334], ["N", 0.5, 0.3333, 0.2334], ["N", 0.6667, 0.6667, 0.2334], ["N", 0.8333, 1.0, 0.2334], ["N", 0.6667, 0.1667, 0.2334], ["N", 0.8333, 0.5, 0.2334], ["N", 0.0, 0.8333, 0.2334], ["N", 1.0, 0.3333, 0.2334], ["H", 0.3333, 1.0, 0.255], ["H", 0.1667, 0.1667, 0.255], ["H", 0.3333, 0.5, 0.255], ["H", 0.5, 0.8333, 0.255], ["H", 0.6667, 0.6667, 0.255], ["H", 0.6667, 0.1667, 0.255], ["H", 0.8333, 0.5, 0.255], ["H", 0.0, 0.8333, 0.255], ["H", 1.0, 0.3333, 0.255], ["O", 0.0152, 0.0285, 0.9605], ["La", 0.921, 0.2545, 0.8722], ["La", 0.6003, 0.9458, 0.8421], ["O", 0.1731, 0.8415, 0.6339], ["O", 0.6919, 0.075, 0.8874], ["O", 0.4703, 0.9483, 0.9602], ["La", 0.1009, 0.8987, 0.7958], ["O", 0.4984, 0.5402, 0.9621], ["La", 0.5565, 0.5719, 0.8757], ["O", 0.4705, 0.964, 0.6331], ["O", 0.5223, 0.5456, 0.635], ["O", 0.8917, 0.742, 0.8269], ["N", 0.7858, 0.3977, 0.7861], ["La", 0.7403, 0.3955, 0.7359], ["O", 0.861, 0.0801, 0.8375], ["O", 0.9148, 0.6281, 0.7195], ["O", 0.3706, 0.17, 0.9041], ["La", 0.5363, 0.7957, 0.6815], ["N", 0.5957, 0.8553, 0.7311], ["O", 0.0602, 0.5048, 0.859], ["O", 0.32, 0.6527, 0.9596], ["O", 0.337, 0.1373, 0.7866], ["O", 0.9734, 0.4876, 0.9597], ["La", 0.5795, 0.1598, 0.6636], ["Al", 0.6675, 0.6927, 0.9475], ["O", 0.8405, 0.1737, 0.7421], ["O", 0.4533, 0.4987, 0.7915], ["N", 0.7995, 0.6526, 0.9587], ["O", 0.3608, 0.4862, 0.9118], ["O", 0.5708, 0.3972, 0.8481], ["La", 0.1606, 0.711, 0.7224], ["O", 0.3318, 0.139, 0.9635], ["La", 0.8547, 0.22, 0.794], ["Al", 0.0274, 0.1834, 0.9446], ["La", 0.2511, 0.2417, 0.8749], ["O", 0.6609, 0.7512, 0.9129], ["O", 0.2351, 0.2743, 0.7503], ["La", 0.8921, 0.0999, 0.6537], ["O", 0.3165, 0.8047, 0.6819], ["Al", 0.3124, 0.8039, 0.9478], ["La", 0.8725, 0.8111, 0.7218], ["O", 0.3695, 0.7541, 0.8558], ["O", 0.7059, 0.3843, 0.6812], ["O", 0.3895, 0.1869, 0.6329], ["La", 0.4593, 0.9002, 0.7668], ["O", 0.0448, 0.1561, 0.9066], ["La", 0.2725, 0.6041, 0.8134], ["La", 0.2522, 0.8965, 0.8629], ["La", 0.4984, 0.3351, 0.9425], ["O", 0.6568, 0.4725, 0.9059], ["O", 0.6946, 0.7005, 0.6818], ["La", 0.9176, 0.9086, 0.8621], ["O", 0.9987, 0.9897, 0.6326], ["O", 0.0303, 0.8234, 0.8948], ["O", 0.5653, 0.1147, 0.7329], ["Al", 0.6837, 0.0508, 0.7242], ["O", 0.6867, 0.8435, 0.6344], ["O", 0.0705, 0.1962, 0.6877], ["N", 0.1502, 0.0469, 0.8438], ["O", 0.1037, 0.9333, 0.7063], ["La", 0.6581, 0.9653, 0.9302], ["O", 0.8829, 0.8306, 0.7696], ["O", 0.3002, 0.4484, 0.8519], ["O", 0.0633, 0.4824, 0.6988], ["O", 0.1275, 0.2887, 0.6315], ["O", 0.6828, 0.3085, 0.9602], ["La", 0.2572, 0.291, 0.7998], ["N", 0.8559, 0.1697, 0.9559], ["La", 0.4452, 0.5754, 0.7446], ["O", 0.1565, 0.7463, 0.8176], ["O", 0.3981, 0.1872, 0.6898], ["La", 0.1873, 0.0521, 0.6618], ["Al", 0.6959, 0.6921, 0.644], ["O", 0.1695, 0.8148, 0.9616], ["La", 0.6847, 0.7055, 0.8012], ["N", 0.8204, 0.6449, 0.6328], ["Al", 0.3272, 0.4996, 0.9479], ["La", 0.2457, 0.5919, 0.8882], ["La", 0.9108, 0.5387, 0.8271], ["La", 0.0724, 0.3095, 0.727], ["O", 0.5731, 0.458, 0.7302], ["O", 0.3804, 0.5389, 0.6962], ["O", 0.237, 0.889, 0.7559], ["La", 0.9163, 0.5728, 0.6652], ["O", 0.2786, 0.6399, 0.756], ["O", 0.7761, 0.2987, 0.8439], ["O", 0.0972, 0.3723, 0.7966], ["O", 0.6131, 0.07, 0.7994], ["La", 0.9011, 0.6048, 0.9233], ["Al", 0.8429, 0.3236, 0.9465], ["La", 0.6154, 0.2568, 0.8816], ["O", 0.8477, 0.3595, 0.9099], ["O", 0.6997, 0.0535, 0.6865], ["La", 0.1937, 0.4722, 0.6601], ["O", 0.6735, 0.7683, 0.8477], ["N", 0.1848, 0.335, 0.9591], ["La", 0.3185, 0.117, 0.7354], ["O", 0.6684, 0.8301, 0.9657], ["O", 0.2914, 0.8058, 0.9114], ["O", 0.3306, 0.6803, 0.6328], ["O", 0.5112, 0.7758, 0.8005], ["Al", 0.3114, 0.8205, 0.6451], ["La", 0.556, 0.245, 0.8101], ["La", 0.1636, 0.9879, 0.9323], ["O", 0.7808, 0.1961, 0.6304], ["O", 0.4664, 0.0715, 0.8503], ["O", 0.0253, 0.5042, 0.6335], ["La", 0.5124, 0.4301, 0.6811]]}, "definitions": "The barrier for holes is the channel's valence edge less the insulator's, and that for electrons is the insulator's conduction edge less the channel's. By our own rule, the glass's valence edge passes over one filled level for every 20 anions, which in oxides usually puts it 0.2 to 0.7 eV under the highest, and with nitrogen can put it further. Its conduction edge passes over up to as many empty levels that are spread over fewer than ten atoms.", "run_times": ["r²SCAN and HSE06 on the channel's crystal (4 atoms): 11 s on 16 vCPUs (Intel Xeon).", "melt, quench and vibrations of the glass with PET-MAD, 6 runs (97 atoms): 1,445 to 1,793 s each on 4 vCPUs (AMD EPYC).", "r²SCAN relaxation of the glass in the DFT code, 6 runs (97 atoms): 278 to 640 s each on 16 vCPUs (AMD EPYC, Intel Xeon).", "levels of the glass in the DFT code, once with HSE06 and twice with dielectric-dependent PBE0, 6 runs (97 atoms): 256 to 972 s each on 16 vCPUs (AMD EPYC, Intel Xeon).", "melt and quench of the insulator on the channel with PET-MAD, 10 runs (276 atoms): 503 to 1,625 s each on 16 vCPUs (AMD EPYC, Intel Xeon).", "r²SCAN relaxation of the stack in the DFT code, 10 runs (366 atoms): 636 to 1,813 s each on 16 vCPUs (Intel Xeon)."]}